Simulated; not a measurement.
{"material": "amorphous La₂Ti₂O₇ on InGaAs₂", "family": "amorphous insulators on silicon, germanium and other cubic channels", "design": {"channel": "InGaAs2", "host": "Ti", "guest": "La", "share": 0.5, "nitrogen": 0}, "what": "one periodic stack of amorphous La₂Ti₂O₇ and InGaAs₂(001), with two interfaces", "formula": "Ga24In24La24Ti24As40O96", "method": "A stack is periodic, with two abrupt interfaces on InGaAs₂(001), and has no native oxide, interlayer, hydrogen or fixed charge. Both of the channel's faces end in Ga and In. The insulator has just enough extra anions to take the electrons of the faces' cut bonds. The channel is an unstrained, ordered cell of eight atoms, and not a random alloy. The insulator was melted and quenched between the faces by the learned potential PET-MAD, with every mass set to 25 u, under restraints that keep the channel whole, its back bonds free of anions, the anions apart and the film unpolarised. Then r²SCAN relaxed it for up to about eight steps at one k-point, with the channel's inner planes held, and lined up the two sides by the potentials at their atoms. The insulator's edges are medians over 6 cells of the glass alone, which PET-MAD quenched and r²SCAN relaxed. They are from PBE0 with 1/ε∞ of exact exchange, in one snapshot of PET-MAD's zero-point and 300 K vibrations. The channel's edges are HSE06's at r²SCAN's lattice, with the valence edge raised as spin–orbit coupling raises r²SCAN's. The code is our DFT code, but for the channel's lattice and spin–orbit shift and the glass's ε∞, which are VASP's.", "check_against_measurements": {"summary": "This method failed its check, against internal photoemission from one group on 12 channels and photoemission from seven groups on silicon. Between channels, a change in the insulator's conduction edge over the channel's valence edge was 0.68 eV off (root mean square), where 0.5 was allowed and predicting no change gives 0.70. A change of insulator was 0.69 eV off for electrons, against 0.64, and 0.87 for holes, against 0.92. Without silica, both were about twice as far off as predicting no change. Against internal photoemission, the conduction edges of insulators other than silica lay 0.5 eV too low on silicon, on average, and 0.5 eV too high on germanium. Barriers for holes were 0.7 eV too high on average, and Al₂O₃'s and HfO₂'s on silicon 0.9 to 2.3 eV too high. Nine of the alloy channels weren't compared, SiGe among them. The channel's gap, which the barrier for electrons subtracts, is unchecked, as are the density, the permittivity and the bonds.", "properties": {}}, "caveats": ["The potential feels no long-range field, and it sets where the ions near the interface end up, and so the interface's dipole. Melting eight pairs again in r²SCAN moved their mean barriers by up to 0.7 eV, and the standard errors leave that out.", "A stack has a gap if r²SCAN gives it over 0.3 eV at its one k-point. The others are averaged in, and the mean is unsound if they are the majority.", "By our own rule, a cell is partly crystallised if its cations' strongest Bragg peak is over half a perfect crystal's. Glassy ones have 0.15 to 0.4 of it, and some lie between.", "The hybrid's gaps of these glasses can miss those of real films by about 2 eV either way. Silica's is 9.9 eV against a measured 8.9 (Afanas'ev and Stesmans, 2000)."], "this_stack": {"electron_barrier_ev": 1.975, "hole_barrier_ev": 2.591, "r2scan_gap_at_one_k_point_ev": 1.368}, "mean_of_all_stacks": {"electron_barrier_ev": 2.13, "hole_barrier_ev": 2.436, "percent_with_a_gap": 100.0}, "partly_crystallised": false, "strongest_bragg_peak_of_the_cations": 0.182, "mean_atom_of_the_channel_faces": {"bonds_to_insulator_anions": 2.188, "bonds_to_insulator_cations": 0.062, "bonds_along_the_face": 0.0, "share_with_under_four_bonds": 0.0}, "largest_force_left_ev_angstrom": 0.277, "quench_ps": 13.8, "structure_from_learned_potential": {"lattice_angstrom": [[11.782, 0.0, 0.0], [0.0, 11.782, 0.0], [0.0, 0.0, 32.135]], "sites_fractional": [["Ga", 0.0647, 0.9803, 0.4762], ["In", 0.2265, 0.238, 0.4664], ["Ga", 0.0309, 0.5276, 0.4514], ["In", 0.228, 0.7518, 0.46], ["Ga", 0.5199, 0.023, 0.4481], ["In", 0.7342, 0.2242, 0.4575], ["Ga", 0.4957, 0.5194, 0.4545], ["In", 0.8182, 0.8019, 0.4727], ["As", 0.1207, 0.3727, 0.4118], ["As", 0.38, 0.1404, 0.4125], ["As", 0.116, 0.8833, 0.4103], ["As", 0.3833, 0.6442, 0.4104], ["As", 0.6178, 0.3806, 0.4157], ["As", 0.8968, 0.12, 0.4184], ["As", 0.635, 0.8709, 0.4181], ["As", 0.89, 0.6461, 0.4159], ["Ga", 0.9947, 0.2487, 0.3682], ["In", 0.2557, 0.0057, 0.3661], ["Ga", 0.0009, 0.756, 0.3656], ["In", 0.255, 0.5031, 0.3669], ["Ga", 0.5031, 0.2581, 0.3666], ["In", 0.7586, 0.0077, 0.3685], ["Ga", 0.5089, 0.7558, 0.3664], ["In", 0.7548, 0.5066, 0.3692], ["As", 0.1151, 0.125, 0.3208], ["As", 0.385, 0.375, 0.3208], ["As", 0.1151, 0.625, 0.3208], ["As", 0.385, 0.875, 0.3208], ["As", 0.6151, 0.125, 0.3208], ["As", 0.885, 0.375, 0.3208], ["As", 0.6151, 0.625, 0.3208], ["As", 0.885, 0.875, 0.3208], ["Ga", 0.0, 0.0, 0.275], ["In", 0.25, 0.25, 0.275], ["Ga", 0.0, 0.5, 0.275], ["In", 0.25, 0.75, 0.275], ["Ga", 0.5, 0.0, 0.275], ["In", 0.75, 0.25, 0.275], ["Ga", 0.5, 0.5, 0.275], ["In", 0.75, 0.75, 0.275], ["As", 0.1151, 0.375, 0.2291], ["As", 0.385, 0.125, 0.2291], ["As", 0.1151, 0.875, 0.2291], ["As", 0.385, 0.625, 0.2291], ["As", 0.6151, 0.375, 0.2291], ["As", 0.885, 0.125, 0.2291], ["As", 0.6151, 0.875, 0.2291], ["As", 0.885, 0.625, 0.2291], ["Ga", 0.0, 0.25, 0.1833], ["In", 0.25, 0.0, 0.1833], ["Ga", 0.0, 0.75, 0.1833], ["In", 0.25, 0.5, 0.1833], ["Ga", 0.5, 0.25, 0.1833], ["In", 0.75, 0.0, 0.1833], ["Ga", 0.5, 0.75, 0.1833], ["In", 0.75, 0.5, 0.1833], ["As", 0.1151, 0.125, 0.1375], ["As", 0.385, 0.375, 0.1375], ["As", 0.1151, 0.625, 0.1375], ["As", 0.385, 0.875, 0.1375], ["As", 0.6151, 0.125, 0.1375], ["As", 0.885, 0.375, 0.1375], ["As", 0.6151, 0.625, 0.1375], ["As", 0.885, 0.875, 0.1375], ["Ga", 0.9984, 0.999, 0.0959], ["In", 0.2539, 0.2508, 0.0928], ["Ga", 0.0026, 0.5069, 0.0912], ["In", 0.2552, 0.7449, 0.09], ["Ga", 0.5057, 0.997, 0.0887], ["In", 0.7427, 0.2533, 0.0926], ["Ga", 0.4916, 0.5063, 0.0907], ["In", 0.7514, 0.7506, 0.0885], ["As", 0.1253, 0.3834, 0.0488], ["As", 0.3912, 0.1364, 0.0419], ["As", 0.1223, 0.8911, 0.05], ["As", 0.3731, 0.6148, 0.0392], ["As", 0.6085, 0.3812, 0.0466], ["As", 0.8735, 0.1115, 0.0531], ["As", 0.6168, 0.872, 0.0377], ["As", 0.9046, 0.6414, 0.0411], ["Ga", 0.9936, 0.2485, 0.02], ["In", 0.2117, 0.0568, 0.0069], ["Ga", 0.0163, 0.7984, 0.995], ["In", 0.2423, 0.4767, 0.9861], ["Ga", 0.4786, 0.2835, 0.9968], ["In", 0.7832, 0.9785, 0.9967], ["Ga", 0.5024, 0.7296, 0.9946], ["In", 0.7764, 0.4818, 0.0114], ["O", 0.0439, 0.0629, 0.5756], ["Ti", 0.2568, 0.62, 0.7], ["Ti", 0.0788, 0.1091, 0.6315], ["La", 0.6, 0.2704, 0.7091], ["O", 0.1524, 0.6434, 0.6541], ["O", 0.7607, 0.5016, 0.9472], ["O", 0.1722, 0.0647, 0.8563], ["O", 0.5485, 0.9254, 0.8055], ["La", 0.8234, 0.8901, 0.8851], ["La", 0.2647, 0.5132, 0.531], ["O", 0.147, 0.6034, 0.4785], ["O", 0.3884, 0.5473, 0.6755], ["O", 0.7269, 0.2943, 0.5204], ["O", 0.0037, 0.2297, 0.6659], ["O", 0.2715, 0.8211, 0.882], ["La", 0.183, 0.9057, 0.7199], ["O", 0.2267, 0.993, 0.9453], ["O", 0.7794, 0.2399, 0.6145], ["O", 0.8756, 0.6946, 0.9094], ["O", 0.7671, 0.4246, 0.7766], ["O", 0.9987, 0.87, 0.6971], ["O", 0.6122, 0.1236, 0.8721], ["O", 0.4073, 0.4302, 0.4892], ["O", 0.2837, 0.3307, 0.8589], ["Ti", 0.49, 0.7556, 0.5012], ["O", 0.6015, 0.118, 0.4837], ["La", 0.9291, 0.393, 0.9283], ["O", 0.1365, 0.6849, 0.7359], ["O", 0.918, 0.8923, 0.9669], ["La", 0.8297, 0.5851, 0.8245], ["O", 0.3955, 0.8061, 0.9619], ["O", 0.6753, 0.5896, 0.8787], ["La", 0.3805, 0.4761, 0.8233], ["O", 0.7634, 0.8333, 0.6858], ["Ti", 0.4465, 0.4624, 0.6118], ["O", 0.7858, 0.6263, 0.6461], ["La", 0.0963, 0.3539, 0.8377], ["O", 0.5629, 0.238, 0.9496], ["O", 0.3494, 0.7104, 0.5091], ["O", 0.136, 0.7627, 0.9572], ["O", 0.0003, 0.6954, 0.8198], ["O", 0.5234, 0.1536, 0.574], ["O", 0.7451, 0.7758, 0.8299], ["O", 0.9281, 0.0381, 0.6462], ["O", 0.7962, 0.0789, 0.5472], ["O", 0.0193, 0.2496, 0.8924], ["La", 0.0778, 0.6506, 0.8929], ["Ti", 0.9635, 0.4478, 0.5472], ["O", 0.4546, 0.3504, 0.658], ["O", 0.3869, 0.1301, 0.7951], ["O", 0.9641, 0.4936, 0.8677], ["Ti", 0.7307, 0.6542, 0.9258], ["O", 0.15, 0.0999, 0.7462], ["O", 0.0287, 0.4905, 0.781], ["O", 0.5957, 0.636, 0.9646], ["O", 0.9618, 0.2808, 0.5554], ["La", 0.7504, 0.2217, 0.8226], ["O", 0.333, 0.2369, 0.7077], ["La", 0.3811, 0.7738, 0.6055], ["O", 0.3177, 0.1445, 0.517], ["O", 0.3536, 0.6215, 0.7513], ["O", 0.6366, 0.5313, 0.7038], ["O", 0.3639, 0.5803, 0.5903], ["Ti", 0.5064, 0.0335, 0.771], ["Ti", 0.8119, 0.2234, 0.559], ["O", 0.1951, 0.5705, 0.8317], ["Ti", 0.2634, 0.8435, 0.939], ["Ti", 0.8672, 0.9502, 0.6928], ["La", 0.3755, 0.1657, 0.6198], ["La", 0.0405, 0.0784, 0.917], ["La", 0.6056, 0.9927, 0.5503], ["O", 0.3657, 0.9664, 0.5741], ["O", 0.038, 0.8906, 0.8769], ["O", 0.1472, 0.8944, 0.7948], ["La", 0.0399, 0.3434, 0.7287], ["O", 0.0824, 0.5336, 0.5705], ["O", 0.6086, 0.1557, 0.7706], ["O", 0.5124, 0.3487, 0.8574], ["O", 0.9458, 0.9056, 0.4999], ["O", 0.5856, 0.9588, 0.7234], ["O", 0.7545, 0.0858, 0.6879], ["La", 0.5426, 0.7396, 0.8587], ["O", 0.5435, 0.1318, 0.6624], ["O", 0.4527, 0.9304, 0.4924], ["O", 0.201, 0.9152, 0.5003], ["O", 0.9596, 0.2422, 0.7905], ["O", 0.213, 0.4624, 0.7084], ["O", 0.3756, 0.3542, 0.5809], ["La", 0.956, 0.677, 0.6838], ["La", 0.6909, 0.6244, 0.5688], ["La", 0.7101, 0.8313, 0.7639], ["O", 0.7747, 0.0624, 0.9389], ["O", 0.5538, 0.6116, 0.7923], ["O", 0.3248, 0.7785, 0.6872], ["Ti", 0.7845, 0.493, 0.7275], ["O", 0.8846, 0.3406, 0.9962], ["O", 0.199, 0.7568, 0.5763], ["Ti", 0.1024, 0.6203, 0.7895], ["O", 0.9259, 0.4879, 0.7034], ["O", 0.4607, 0.4191, 0.7443], ["O", 0.764, 0.7972, 0.5346], ["O", 0.1216, 0.5038, 0.9403], ["Ti", 0.503, 0.5888, 0.7415], ["O", 0.6666, 0.7982, 0.9123], ["O", 0.8403, 0.4965, 0.5699], ["O", 0.0818, 0.1617, 0.9827], ["O", 0.5731, 0.4597, 0.5811], ["O", 0.3768, 0.9647, 0.7373], ["O", 0.2135, 0.3096, 0.7759], ["O", 0.5727, 0.68, 0.6295], ["O", 0.9728, 0.7482, 0.6101], ["O", 0.1868, 0.0326, 0.6559], ["Ti", 0.456, 0.8601, 0.7045], ["Ti", 0.1708, 0.9134, 0.8493], ["Ti", 0.1012, 0.6702, 0.6], ["O", 0.1661, 0.3306, 0.5219], ["Ti", 0.3584, 0.3992, 0.7018], ["O", 0.0932, 0.1286, 0.4936], ["La", 0.5508, 0.4544, 0.9177], ["O", 0.5712, 0.6239, 0.4913], ["O", 0.3895, 0.3849, 0.9669], ["O", 0.791, 0.3091, 0.6985], ["La", 0.9942, 0.0522, 0.7946], ["Ti", 0.2751, 0.1826, 0.7572], ["O", 0.7606, 0.2881, 0.8946], ["O", 0.49, 0.908, 0.6533], ["O", 0.5545, 0.7355, 0.7184], ["O", 0.9433, 0.4715, 0.4937], ["La", 0.407, 0.1935, 0.867], ["La", 0.9037, 0.9168, 0.5739], ["Ti", 0.6655, 0.6759, 0.6717], ["Ti", 0.627, 0.0053, 0.663], ["Ti", 0.104, 0.2039, 0.5475], ["La", 0.5181, 0.3005, 0.529], ["O", 0.1733, 0.214, 0.6002], ["O", 0.4434, 0.5823, 0.8779], ["O", 0.6923, 0.9646, 0.615], ["O", 0.8049, 0.6434, 0.7451], ["Ti", 0.8471, 0.2002, 0.6623], ["O", 0.5335, 0.7854, 0.5529], ["O", 0.8528, 0.0622, 0.844], ["Ti", 0.3233, 0.9921, 0.5216], ["Ti", 0.6792, 0.1743, 0.9177], ["O", 0.8561, 0.971, 0.7493]]}, "structure_after_r2scan": {"lattice_angstrom": [[11.782, 0.0, 0.0], [0.0, 11.782, 0.0], [0.0, 0.0, 32.135]], "sites_fractional": [["Ga", 0.0619, 0.9634, 0.4755], ["In", 0.2234, 0.2237, 0.4651], ["Ga", 0.0257, 0.516, 0.4496], ["In", 0.2239, 0.7382, 0.4606], ["Ga", 0.5173, 0.0087, 0.4465], ["In", 0.7308, 0.2131, 0.4569], ["Ga", 0.4911, 0.5081, 0.4532], ["In", 0.8113, 0.7917, 0.4716], ["As", 0.1198, 0.3634, 0.4108], ["As", 0.3798, 0.133, 0.4121], ["As", 0.1159, 0.8723, 0.4095], ["As", 0.3823, 0.6396, 0.4103], ["As", 0.6165, 0.3731, 0.415], ["As", 0.8966, 0.1172, 0.4177], ["As", 0.6371, 0.8646, 0.4151], ["As", 0.8877, 0.6404, 0.415], ["Ga", 0.9922, 0.2459, 0.3675], ["In", 0.2522, 0.0014, 0.3662], ["Ga", 0.9981, 0.752, 0.3651], ["In", 0.2517, 0.4993, 0.3674], ["Ga", 0.501, 0.2542, 0.3664], ["In", 0.7582, 0.0067, 0.3681], ["Ga", 0.5069, 0.7534, 0.3663], ["In", 0.7523, 0.5029, 0.3694], ["As", 0.1151, 0.125, 0.3208], ["As", 0.385, 0.375, 0.3208], ["As", 0.1151, 0.625, 0.3208], ["As", 0.385, 0.875, 0.3208], ["As", 0.6151, 0.125, 0.3208], ["As", 0.885, 0.375, 0.3208], ["As", 0.6151, 0.625, 0.3208], ["As", 0.885, 0.875, 0.3208], ["Ga", 0.0, 0.0, 0.275], ["In", 0.25, 0.25, 0.275], ["Ga", 0.0, 0.5, 0.275], ["In", 0.25, 0.75, 0.275], ["Ga", 0.5, 0.0, 0.275], ["In", 0.75, 0.25, 0.275], ["Ga", 0.5, 0.5, 0.275], ["In", 0.75, 0.75, 0.275], ["As", 0.1151, 0.375, 0.2291], ["As", 0.385, 0.125, 0.2291], ["As", 0.1151, 0.875, 0.2291], ["As", 0.385, 0.625, 0.2291], ["As", 0.6151, 0.375, 0.2291], ["As", 0.885, 0.125, 0.2291], ["As", 0.6151, 0.875, 0.2291], ["As", 0.885, 0.625, 0.2291], ["Ga", 0.0, 0.25, 0.1833], ["In", 0.25, 0.0, 0.1833], ["Ga", 0.0, 0.75, 0.1833], ["In", 0.25, 0.5, 0.1833], ["Ga", 0.5, 0.25, 0.1833], ["In", 0.75, 0.0, 0.1833], ["Ga", 0.5, 0.75, 0.1833], ["In", 0.75, 0.5, 0.1833], ["As", 0.1151, 0.125, 0.1375], ["As", 0.385, 0.375, 0.1375], ["As", 0.1151, 0.625, 0.1375], ["As", 0.385, 0.875, 0.1375], ["As", 0.6151, 0.125, 0.1375], ["As", 0.885, 0.375, 0.1375], ["As", 0.6151, 0.625, 0.1375], ["As", 0.885, 0.875, 0.1375], ["Ga", 0.9989, 0.9979, 0.0957], ["In", 0.255, 0.2493, 0.0934], ["Ga", 0.0025, 0.5061, 0.091], ["In", 0.2595, 0.7403, 0.0898], ["Ga", 0.5077, 0.9945, 0.089], ["In", 0.7455, 0.2503, 0.0922], ["Ga", 0.4938, 0.5036, 0.0902], ["In", 0.7502, 0.7499, 0.0881], ["As", 0.1266, 0.3818, 0.0496], ["As", 0.3914, 0.132, 0.0439], ["As", 0.1204, 0.8828, 0.0516], ["As", 0.3735, 0.6068, 0.0384], ["As", 0.611, 0.3771, 0.0465], ["As", 0.8757, 0.1089, 0.0519], ["As", 0.6143, 0.8679, 0.0368], ["As", 0.9009, 0.6365, 0.0407], ["Ga", 0.9981, 0.2467, 0.0197], ["In", 0.2146, 0.0453, 0.0098], ["Ga", 0.0147, 0.7866, 0.997], ["In", 0.2436, 0.461, 0.9847], ["Ga", 0.4781, 0.2774, 0.9988], ["In", 0.7889, 0.9675, 0.9971], ["Ga", 0.5068, 0.7159, 0.9931], ["In", 0.7713, 0.4809, 0.0073], ["O", 0.0368, 0.0477, 0.5735], ["Ti", 0.2321, 0.6025, 0.6988], ["Ti", 0.0692, 0.097, 0.63], ["La", 0.586, 0.2469, 0.7039], ["O", 0.1277, 0.621, 0.6532], ["O", 0.7584, 0.4831, 0.9428], ["O", 0.2031, 0.033, 0.865], ["O", 0.527, 0.9033, 0.8023], ["La", 0.7998, 0.8873, 0.8806], ["La", 0.2543, 0.4909, 0.5294], ["O", 0.1412, 0.5904, 0.4773], ["O", 0.378, 0.5393, 0.6836], ["O", 0.7199, 0.2802, 0.519], ["O", 0.9933, 0.217, 0.6636], ["O", 0.2314, 0.789, 0.8835], ["La", 0.1647, 0.8933, 0.7187], ["O", 0.2313, 0.9654, 0.9506], ["O", 0.7666, 0.2285, 0.6145], ["O", 0.8693, 0.6881, 0.9065], ["O", 0.7562, 0.4111, 0.7807], ["O", 0.9899, 0.8509, 0.6886], ["O", 0.5868, 0.0914, 0.8764], ["O", 0.3985, 0.417, 0.4855], ["O", 0.276, 0.2978, 0.8584], ["Ti", 0.4811, 0.7394, 0.5025], ["O", 0.5993, 0.1036, 0.4814], ["La", 0.9115, 0.3573, 0.9249], ["O", 0.1211, 0.6712, 0.7345], ["O", 0.9283, 0.8894, 0.9675], ["La", 0.8347, 0.5773, 0.8239], ["O", 0.3973, 0.7732, 0.9555], ["O", 0.6755, 0.5697, 0.8755], ["La", 0.3761, 0.4406, 0.8225], ["O", 0.7552, 0.8219, 0.6854], ["Ti", 0.4423, 0.4456, 0.6062], ["O", 0.7606, 0.6178, 0.6434], ["La", 0.0887, 0.3379, 0.8365], ["O", 0.5569, 0.2173, 0.9534], ["O", 0.3413, 0.6939, 0.5121], ["O", 0.1328, 0.7391, 0.9605], ["O", 0.0171, 0.6816, 0.8224], ["O", 0.5195, 0.1381, 0.5709], ["O", 0.7383, 0.7621, 0.8264], ["O", 0.9175, 0.0276, 0.6432], ["O", 0.7893, 0.0651, 0.5466], ["O", 0.0071, 0.2138, 0.8878], ["La", 0.0766, 0.6212, 0.8952], ["Ti", 0.9516, 0.4313, 0.5441], ["O", 0.4423, 0.3434, 0.6543], ["O", 0.3645, 0.1049, 0.7917], ["O", 0.9553, 0.4718, 0.8691], ["Ti", 0.7282, 0.641, 0.923], ["O", 0.1314, 0.0919, 0.7425], ["O", 0.0206, 0.4821, 0.7807], ["O", 0.6166, 0.6267, 0.9697], ["O", 0.9506, 0.2655, 0.5533], ["La", 0.6993, 0.2156, 0.8225], ["O", 0.3272, 0.2183, 0.7039], ["La", 0.3652, 0.7542, 0.6024], ["O", 0.3227, 0.1287, 0.5135], ["O", 0.3203, 0.5979, 0.7563], ["O", 0.6226, 0.5027, 0.703], ["O", 0.3428, 0.5565, 0.5908], ["Ti", 0.4845, 0.0098, 0.7672], ["Ti", 0.8, 0.2098, 0.5591], ["O", 0.1912, 0.5346, 0.8335], ["Ti", 0.2583, 0.8166, 0.94], ["Ti", 0.8594, 0.9347, 0.6906], ["La", 0.3648, 0.151, 0.6152], ["La", 0.053, 0.0578, 0.9213], ["La", 0.6015, 0.9758, 0.5487], ["O", 0.359, 0.9529, 0.5725], ["O", 0.0081, 0.9184, 0.8667], ["O", 0.1391, 0.8965, 0.7933], ["La", 0.0237, 0.3278, 0.7277], ["O", 0.071, 0.5157, 0.5666], ["O", 0.5816, 0.1383, 0.7662], ["O", 0.5166, 0.3134, 0.8519], ["O", 0.9417, 0.8905, 0.4988], ["O", 0.5688, 0.938, 0.7204], ["O", 0.7408, 0.0655, 0.6849], ["La", 0.5352, 0.7086, 0.8548], ["O", 0.5287, 0.1056, 0.6584], ["O", 0.4504, 0.911, 0.4904], ["O", 0.1993, 0.8992, 0.4989], ["O", 0.9637, 0.2348, 0.7887], ["O", 0.1962, 0.4421, 0.7027], ["O", 0.3702, 0.3358, 0.5758], ["La", 0.9318, 0.6618, 0.6827], ["La", 0.6841, 0.6121, 0.569], ["La", 0.697, 0.8183, 0.7609], ["O", 0.7655, 0.0414, 0.938], ["O", 0.5289, 0.592, 0.791], ["O", 0.306, 0.759, 0.6846], ["Ti", 0.7667, 0.4771, 0.7308], ["O", 0.8885, 0.3382, 0.9954], ["O", 0.1794, 0.7438, 0.5774], ["Ti", 0.1104, 0.6004, 0.7901], ["O", 0.9029, 0.4721, 0.7036], ["O", 0.4435, 0.3998, 0.7436], ["O", 0.7539, 0.7876, 0.5327], ["O", 0.1225, 0.4755, 0.9387], ["Ti", 0.4674, 0.5695, 0.741], ["O", 0.6535, 0.7775, 0.9085], ["O", 0.8286, 0.4793, 0.567], ["O", 0.0903, 0.1564, 0.9841], ["O", 0.5636, 0.445, 0.5725], ["O", 0.3605, 0.9442, 0.7326], ["O", 0.2089, 0.2991, 0.7727], ["O", 0.5432, 0.6305, 0.6272], ["O", 0.9509, 0.7226, 0.6063], ["O", 0.1774, 0.0206, 0.6538], ["Ti", 0.4395, 0.8368, 0.7008], ["Ti", 0.1539, 0.8966, 0.8482], ["Ti", 0.083, 0.6498, 0.5986], ["O", 0.1594, 0.3105, 0.5198], ["Ti", 0.3431, 0.3816, 0.6999], ["O", 0.0921, 0.1115, 0.4919], ["La", 0.5585, 0.4223, 0.9128], ["O", 0.5657, 0.6134, 0.4899], ["O", 0.3942, 0.3772, 0.9671], ["O", 0.7812, 0.282, 0.7006], ["La", 0.9697, 0.0464, 0.7972], ["Ti", 0.2602, 0.1678, 0.7532], ["O", 0.733, 0.2679, 0.8955], ["O", 0.4839, 0.8759, 0.6497], ["O", 0.5349, 0.7116, 0.7164], ["O", 0.9358, 0.4548, 0.4903], ["La", 0.3852, 0.1514, 0.8644], ["La", 0.8965, 0.9007, 0.5735], ["Ti", 0.6336, 0.6386, 0.6705], ["Ti", 0.6173, 0.9805, 0.6607], ["Ti", 0.0909, 0.1869, 0.5458], ["La", 0.5096, 0.2814, 0.5242], ["O", 0.1639, 0.1998, 0.5977], ["O", 0.4437, 0.5481, 0.8769], ["O", 0.6856, 0.9417, 0.6128], ["O", 0.7877, 0.6285, 0.7454], ["Ti", 0.8371, 0.1826, 0.6613], ["O", 0.5264, 0.7684, 0.554], ["O", 0.8032, 0.0497, 0.8337], ["Ti", 0.3214, 0.9774, 0.5196], ["Ti", 0.6609, 0.1475, 0.9196], ["O", 0.8568, 0.9505, 0.7469]]}, "definitions": "The barrier for holes is the channel's valence edge less the insulator's, and that for electrons is the insulator's conduction edge less the channel's. By our own rule, the glass's valence edge passes over one filled level for every 20 anions, which in oxides usually puts it 0.2 to 0.7 eV under the highest, and with nitrogen can put it further. Its conduction edge passes over up to as many empty levels that are spread over fewer than ten atoms.", "run_times": ["r²SCAN and HSE06 on the channel's crystal in our DFT code (8 atoms): 279 s on 16 vCPUs (AMD EPYC).", "melt, quench and vibrations of the glass with PET-MAD, 6 runs (99 atoms): 1,944 to 2,293 s each on 4 vCPUs (AMD EPYC).", "r²SCAN relaxation of the glass in our DFT code, 6 runs (99 atoms): 175 to 718 s each on 16 vCPUs (AMD EPYC, Intel Xeon).", "levels of the glass in our DFT code, once with HSE06 and twice with dielectric-dependent PBE0, 6 runs (99 atoms): 275 to 429 s each on 16 vCPUs (AMD EPYC, Intel Xeon).", "melt and quench of the insulator on the channel with PET-MAD, 10 runs (232 atoms): 532 to 1,101 s each on 16 vCPUs (AMD EPYC, Intel Xeon).", "r²SCAN relaxation of the stack in our DFT code, 10 runs (232 atoms): 402 to 1,232 s each on 16 vCPUs (AMD EPYC, Intel Xeon)."]}